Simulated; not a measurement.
{"material": "amorphous SiO₂/largely crystalline HfO₂ with an oxide layer of 75% Ho and 25% Ge", "family": "dipole layers between amorphous silica and largely crystalline hafnia", "design": {"dopant": "Ho", "codopant": "Ge", "share": 25}, "added_cations_1e14_per_cm2": {"Ge": 1.81, "Ho": 5.44}, "method": "Learned potentials made this structure. NEP89 quenched the two films, and PET-MAD relaxed them, and then, with every mass set to 25 u, melted the middle of the stack at 5000 K, held it at 3200 K for 4.5 ps, cooled it to 1400 K in 9 ps and then to 100 K, and relaxed it. r²SCAN in our DFT code at 500 eV (PAW, Γ point, dipole correction) then relaxed it for up to 12 steps, towards 0.12 eV/Å. Atoms tagged 0 stayed where the potentials put them, and those tagged 2 moved as one body. The undoped stacks' and crystalline oxides' values were calculated beforehand in our DFT code, with the same PAW files. A threshold shift is the vacuum step of a blank, which is the same stack with a layer of HfO₂, less this stack's. The learned potential is poor for open 4f shells, so it melted Y in place of Ho, and only the DFT relaxation tells the two apart. There Ho is trivalent, with its 4f electrons held in the core, so their levels are left out of the gap.", "check_against_measurements": "This method missed its check: for six elements, differences between mean shifts were 0.32 V off, where 0.25 was allowed and predicting no change gives 0.44. That supports a large change's direction, and not its size. The other quantities are unchecked. No measured shift was compared for Ge. No measured shift was compared for Ho.", "limits": "There is no silicon channel, gate metal or fixed charge, and the layer was put at the interface by hand. The potentials have no explicit long-range electrostatics. PET-MAD's energies favour large dipoles more than r²SCAN's do, so it probably exaggerates differences between layers. The slab's free faces can set its gap. The melt's height is fixed by an assumed volume for each oxide, which the added thickness mostly repeats.", "note": "This is one small glass. Its step scatters from glass to glass by 0.6 to 1.2 V, depending on the layer, so only the mean of many is a prediction. A state's shares are as our DFT code divides it among the atoms, and another division would give other shares.", "caution": "Some of these results are doubtful; see the notes after them.", "zero_of_the_shifts": "The blank only adds HfO₂ to HfO₂, which should shift nothing, yet its vacuum step lies 0.26 ± 0.05 V from that of the stack with no layer, for an unknown cause. So the zero of these shifts is unsure by about that much, and those from the blank were mostly more negative than the measured ones.", "threshold_shift_of_all_cells_V": {"mean": -0.332, "standard_error": 0.077, "cells": 127, "mean_from_the_stack_with_no_layer": -0.067}, "r2SCAN": {"vacuum_step_hafnia_less_silica_eV": -0.897, "slab_gap_eV": 4.044, "highest_filled_state_shares": {"O": 0.96, "Si": 0.0, "Hf": 0.04, "Ge": 0.0, "Ho": 0.0}, "lowest_empty_state_shares": {"O": 0.42, "Si": 0.0, "Hf": 0.54, "Ge": 0.02, "Ho": 0.01}, "threshold_shift_V": -0.596, "largest_force_left_eV_per_angstrom": 0.111, "dopants": {"Ge": {"effective_coordination_number": 4.26, "oxygen_bond_angstrom": 1.791, "share_of_its_oxygens_on_Si": 0.11, "share_of_its_oxygens_on_Hf": 0.78}, "Ho": {"effective_coordination_number": 5.4, "oxygen_bond_angstrom": 2.256, "share_of_its_oxygens_on_Si": 0.4, "share_of_its_oxygens_on_Hf": 0.7}}, "Si_O_Si_bridges": 41, "oxygens_on_one_Si": 14, "O_O_bonds": 0}, "HSE06_on_that_structure": {"vacuum_step_hafnia_less_silica_eV": -0.999, "slab_gap_eV": 5.112}, "structure_from_the_learned_potentials": {"cell_angstrom": [10.5, 10.5, 29.0], "elements": "O Si Si O O Si Si O O Si O O Si O O O O O Si O O O O O O O O O Si O O Si O O O Si Si O O O Si O O O Si O O Si O O Si Si Si O Si O O O O Si O O Si Si Si O Si Si O O O O Hf Hf O Hf Hf O O O Hf Hf O O O O O O O O O O Hf O O O Hf Hf Hf O O O O O O Hf O Hf O O O O O O O O O Hf Hf Hf O O O Hf O O O Hf O O Hf Hf Hf O O Hf O O Hf O O Hf O Hf O Ge Ho O Ho Ge O O O Ho O O O O O O O O Ho Ho Ho", "tags": "100010111110100100110000101010101110111100001000010111000110101000100110121112112212122212122221121221112221121211222221211111121211212222111122111111111111111111111", "positions_angstrom": [[0.703, 7.957, 9.58], [2.773, 7.508, 6.136], [5.548, 6.995, 6.94], [3.584, 1.217, 7.881], [2.851, 0.926, 10.548], [3.217, 6.475, 8.647], [10.276, 6.67, 10.004], [0.582, 6.043, 11.314], [4.949, 10.223, 9.646], [6.234, 10.092, 10.666], [9.347, 2.359, 11.281], [2.497, 7.604, 7.736], [2.476, 0.784, 12.114], [8.548, 8.969, 5.978], [0.393, 4.509, 6.715], [2.552, 7.111, 12.792], [6.854, 7.806, 7.452], [10.115, 5.268, 9.078], [4.063, 1.06, 9.438], [6.258, 8.558, 11.221], [9.142, 8.653, 8.549], [6.147, 5.694, 6.179], [2.276, 0.732, 5.749], [8.913, 0.657, 7.515], [3.31, 1.756, 13.106], [10.33, 0.14, 5.371], [10.371, 10.499, 10.125], [8.212, 4.478, 7.422], [1.816, 8.445, 13.361], [4.796, 1.503, 5.599], [8.962, 7.197, 10.741], [2.027, 4.667, 6.669], [3.01, 6.443, 10.27], [0.272, 8.442, 12.971], [4.909, 2.362, 9.906], [0.05, 9.358, 8.969], [6.111, 3.331, 9.457], [6.151, 0.618, 11.885], [7.576, 2.585, 9.306], [5.144, 8.453, 13.7], [6.69, 4.342, 6.879], [7.545, 0.778, 5.255], [4.416, 7.71, 5.984], [2.776, 3.269, 6.259], [9.978, 0.885, 11.455], [5.593, 3.934, 8.022], [2.401, 5.958, 5.701], [9.656, 5.201, 7.53], [9.346, 6.672, 6.919], [9.058, 0.23, 12.611], [8.824, 0.057, 5.983], [6.765, 4.903, 12.063], [2.251, 5.974, 11.644], [0.906, 1.28, 12.25], [1.202, 10.078, 6.076], [2.55, 5.073, 8.157], [4.798, 6.534, 8.301], [2.256, 4.493, 12.213], [6.332, 4.487, 10.56], [6.364, 1.635, 6.012], [9.889, 9.018, 15.561], [6.475, 1.238, 7.594], [0.645, 8.278, 16.207], [3.366, 1.736, 6.366], [7.773, 1.135, 8.578], [0.888, 9.844, 7.667], [6.214, 7.861, 12.695], [8.456, 7.984, 7.244], [6.737, 3.186, 5.767], [5.879, 6.209, 12.571], [7.533, 0.001, 9.715], [1.851, 8.677, 5.483], [3.925, 3.108, 17.561], [4.744, 1.954, 23.319], [6.259, 3.768, 13.137], [8.365, 6.622, 19.682], [1.324, 8.385, 19.659], [2.992, 0.806, 23.743], [4.318, 0.784, 15.602], [8.603, 5.766, 17.939], [2.99, 9.871, 22.216], [6.496, 9.87, 22.214], [4.775, 4.838, 18.291], [4.743, 3.207, 21.737], [2.426, 6.753, 19.019], [6.495, 8.497, 23.684], [9.993, 8.496, 23.695], [8.254, 8.459, 21.733], [7.705, 0.471, 18.394], [2.991, 6.058, 23.744], [5.766, 9.805, 19.771], [4.743, 0.482, 21.928], [9.991, 4.616, 22.22], [8.243, 5.735, 21.925], [6.494, 0.805, 23.742], [0.799, 9.054, 17.709], [8.668, 3.016, 19.688], [4.743, 7.204, 23.316], [4.24, 6.832, 18.098], [1.235, 8.458, 21.733], [8.245, 3.209, 21.736], [9.839, 4.512, 20.038], [2.79, 9.801, 20.093], [4.51, 6.642, 16.148], [1.242, 0.486, 21.927], [2.99, 4.618, 22.222], [4.742, 5.732, 21.93], [9.57, 10.295, 18.382], [7.131, 4.738, 19.834], [6.494, 3.246, 23.69], [6.182, 7.267, 18.662], [8.245, 0.485, 21.924], [2.672, 1.34, 17.915], [3.742, 8.813, 17.724], [1.242, 3.207, 21.74], [2.989, 8.498, 23.684], [6.493, 6.057, 23.743], [8.245, 1.952, 23.318], [6.493, 4.619, 22.219], [9.318, 7.07, 12.71], [4.744, 8.457, 21.733], [10.187, 5.664, 13.949], [9.951, 0.949, 16.793], [9.247, 4.625, 15.328], [1.965, 8.576, 15.054], [3.444, 3.448, 15.508], [10.292, 7.028, 19.733], [8.244, 7.204, 23.315], [8.363, 8.526, 18.683], [9.989, 3.244, 23.694], [0.893, 2.227, 17.377], [6.668, 1.398, 16.848], [1.24, 7.206, 23.317], [0.585, 6.718, 16.508], [9.99, 6.053, 23.745], [9.993, 9.866, 22.218], [9.993, 0.801, 23.745], [1.24, 5.733, 21.929], [6.817, 4.735, 17.717], [7.322, 5.172, 15.679], [6.042, 9.777, 16.966], [4.045, 10.495, 18.749], [2.993, 3.247, 23.695], [1.242, 1.952, 23.322], [10.317, 9.771, 20.113], [6.717, 9.11, 18.482], [4.378, 9.005, 15.543], [5.154, 1.703, 18.357], [0.616, 5.457, 18.275], [3.122, 1.823, 14.852], [2.106, 3.825, 18.116], [10.17, 1.821, 19.09], [8.356, 5.111, 12.249], [0.022, 3.906, 12.379], [10.368, 3.882, 16.776], [2.542, 9.778, 12.747], [7.59, 1.128, 15.099], [9.389, 3.045, 14.139], [1.449, 1.556, 15.349], [7.784, 2.988, 17.863], [5.76, 3.328, 16.43], [7.695, 7.872, 13.362], [7.435, 1.834, 12.995], [5.222, 4.881, 14.81], [9.878, 0.499, 14.706]]}, "structure_after_r2SCAN": {"cell_angstrom": [10.5, 10.5, 29.0], "elements": "O Si Si O O Si Si O O Si O O Si O O O O O Si O O O O O O O O O Si O O Si O O O Si Si O O O Si O O O Si O O Si O O Si Si Si O Si O O O O Si O O Si Si Si O Si Si O O O O Hf Hf O Hf Hf O O O Hf Hf O O O O O O O O O O Hf O O O Hf Hf Hf O O O O O O Hf O Hf O O O O O O O O O Hf Hf Hf O O O Hf O O O Hf O O Hf Hf Hf O O Hf O O Hf O O Hf O Hf O Ge Ho O Ho Ge O O O Ho O O O O O O O O Ho Ho Ho", "tags": "100010111110100100110000101010101110111100001000010111000110101000100110121112112212122212122221121221112221121211222221211111121211212222111122111111111111111111111", "positions_angstrom": [[0.726, 7.959, 9.558], [2.773, 7.508, 6.136], [5.548, 6.995, 6.94], [3.584, 1.217, 7.881], [2.874, 0.782, 10.444], [3.217, 6.475, 8.647], [10.307, 6.671, 9.993], [0.635, 6.053, 11.289], [5.052, 10.21, 9.668], [6.347, 10.053, 10.684], [9.455, 2.241, 11.387], [2.497, 7.604, 7.736], [2.625, 0.593, 12.024], [8.548, 8.969, 5.978], [0.393, 4.509, 6.715], [2.657, 6.895, 12.737], [6.854, 7.806, 7.452], [10.115, 5.268, 9.078], [4.125, 1.014, 9.41], [6.401, 8.488, 11.156], [9.142, 8.653, 8.549], [6.147, 5.694, 6.179], [2.276, 0.732, 5.749], [8.913, 0.657, 7.515], [3.593, 1.558, 12.882], [10.33, 0.14, 5.371], [10.453, 10.529, 10.06], [8.212, 4.478, 7.422], [2.044, 8.269, 13.279], [4.796, 1.503, 5.599], [9.035, 7.254, 10.757], [2.027, 4.667, 6.669], [3.048, 6.412, 10.251], [0.46, 8.448, 13.024], [4.94, 2.329, 9.907], [0.05, 9.358, 8.969], [6.127, 3.31, 9.444], [6.353, 0.542, 11.934], [7.607, 2.579, 9.305], [5.2, 8.318, 13.527], [6.69, 4.342, 6.879], [7.545, 0.778, 5.255], [4.416, 7.71, 5.984], [2.776, 3.269, 6.259], [10.126, 0.778, 11.459], [5.593, 3.934, 8.022], [2.401, 5.958, 5.701], [9.656, 5.201, 7.53], [9.346, 6.672, 6.919], [9.208, 0.006, 12.521], [8.824, 0.057, 5.983], [6.971, 4.813, 11.973], [2.288, 5.828, 11.564], [1.055, 1.006, 12.281], [1.202, 10.078, 6.076], [2.55, 5.073, 8.157], [4.798, 6.534, 8.301], [2.23, 4.324, 12.034], [6.395, 4.49, 10.5], [6.364, 1.635, 6.012], [10.125, 8.458, 15.613], [6.475, 1.238, 7.594], [0.985, 7.727, 16.052], [3.366, 1.736, 6.366], [7.773, 1.135, 8.578], [0.888, 9.844, 7.667], [6.354, 7.754, 12.614], [8.456, 7.984, 7.244], [6.737, 3.186, 5.767], [6.106, 6.093, 12.546], [7.602, -0.01, 9.696], [1.851, 8.677, 5.483], [4.469, 2.59, 17.347], [5.385, 1.35, 23.069], [6.58, 3.618, 13.019], [8.969, 6.122, 19.474], [1.936, 7.858, 19.429], [3.634, 0.202, 23.493], [4.842, 0.498, 15.341], [9.21, 5.206, 17.718], [3.631, 9.268, 21.966], [7.137, 9.266, 21.964], [5.306, 4.406, 17.946], [5.384, 2.603, 21.487], [2.991, 6.215, 18.758], [7.136, 7.893, 23.434], [10.634, 7.892, 23.445], [8.895, 7.855, 21.482], [8.286, -0.114, 18.092], [3.632, 5.454, 23.494], [6.418, 9.296, 19.575], [5.384, -0.122, 21.678], [10.632, 4.012, 21.97], [8.884, 5.131, 21.674], [7.135, 0.201, 23.492], [1.343, 8.443, 17.503], [9.289, 2.438, 19.451], [5.384, 6.601, 23.066], [4.79, 6.41, 17.838], [1.876, 7.855, 21.482], [8.886, 2.605, 21.485], [10.481, 3.907, 19.792], [3.387, 9.264, 19.895], [4.905, 6.376, 15.889], [1.883, -0.118, 21.677], [3.631, 4.014, 21.972], [5.383, 5.128, 21.679], [10.165, 9.72, 18.104], [7.713, 4.235, 19.638], [7.136, 2.643, 23.44], [6.732, 6.798, 18.379], [8.886, -0.118, 21.674], [3.269, 0.813, 17.697], [4.247, 8.38, 17.622], [1.883, 2.603, 21.49], [3.63, 7.894, 23.434], [7.134, 5.453, 23.492], [8.886, 1.348, 23.067], [7.134, 4.015, 21.969], [9.446, 7.048, 12.704], [5.385, 7.853, 21.482], [10.328, 5.676, 13.888], [10.569, 0.396, 16.544], [9.776, 4.626, 15.49], [2.23, 8.25, 14.958], [3.956, 3.122, 15.34], [10.883, 6.477, 19.527], [8.886, 6.601, 23.065], [8.934, 7.977, 18.455], [10.63, 2.64, 23.444], [1.442, 1.732, 17.138], [7.208, 0.934, 16.662], [1.881, 6.602, 23.066], [0.927, 6.134, 16.28], [10.631, 5.449, 23.494], [10.634, 9.263, 21.967], [10.634, 0.198, 23.495], [1.882, 5.129, 21.678], [7.346, 4.199, 17.572], [7.728, 4.912, 15.651], [6.456, 9.362, 16.789], [4.668, 10.044, 18.638], [3.634, 2.643, 23.445], [1.883, 1.348, 23.072], [10.92, 9.208, 19.855], [7.3, 8.618, 18.222], [4.667, 8.745, 15.452], [5.744, 1.275, 18.217], [1.246, 4.889, 18.159], [3.607, 1.528, 14.626], [2.703, 3.276, 18.004], [10.728, 1.222, 18.848], [8.557, 5.085, 12.079], [0.027, 3.907, 12.379], [10.969, 3.423, 16.655], [2.771, 9.583, 12.654], [8.167, 0.672, 14.958], [9.661, 3.115, 14.182], [1.98, 1.149, 15.16], [8.346, 2.455, 17.67], [6.331, 2.831, 16.207], [7.809, 7.835, 13.356], [7.753, 1.659, 13.038], [5.69, 4.572, 14.798], [10.249, -0.14, 14.506]]}, "notes_on_the_results": {"known_limit": "Where our DFT code holds a lanthanide's 4f shell in the core, it uses pslibrary's PAW files with an added f projector. That projector was set by agreement with VASP, so a repeat in VASP isn't wholly independent. "}, "run_times": ["melt and quench of 2 cells with the learned potential PET-MAD, 64 runs (165 atoms): 2,125 to 6,753 s each on 4 vCPUs (AMD EPYC, Intel Xeon).", "r²SCAN relaxation in our DFT code, 128 runs (165 atoms): 125 to 867 s each on 16 vCPUs (AMD EPYC, Intel Xeon).", "HSE06 single point in our DFT code, 4 runs (165 atoms): 452 to 1,089 s each on 16 vCPUs (AMD EPYC, Intel Xeon)."]}